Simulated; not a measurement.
{"formula": "WMoSe2S2", "space_group": "P-6m2", "property": "effective masses", "method": {"name": "r²SCAN+rVV10 without spin–orbit coupling or phonons, as the bare bands' conductivity masses, averaged over each edge's carriers at 300 K", "program": "The DFT code and BoltzTraP2 26.3.1", "known_error": "In our tests against HSE06 with spin–orbit coupling, r²SCAN's mean masses were 8% off for the electrons of 12 semiconductors and 13% off for the holes of nine, which were mostly too light."}, "notes": ["A carrier's mass is the harmonic mean over directions.", "The distance to the next band is the least at one k-point, among the states within 0.1 eV of the edge.", "Spin–orbit coupling on its heavy atoms can change the masses markedly.", "Values are capped at 50 mₑ. A heavier mass is only rough, and the interpolation's noise can make it far too light."], "caution": "The crystal's structure or ground state is in some doubt; see the notes after the results.", "structure": {"cell": {"a": 3.232, "c": 12.814}, "sites": [["W", "1a", 0, 0, 0], ["Mo", "1d", "1/3", "2/3", 0.5], ["Se", "2g", 0, 0, 0.3687], ["S", "2h", "1/3", "2/3", 0.1204]], "relaxed_in": "r²SCAN+rVV10", "starting_structure": "a calculated one from the Alexandria database"}, "values": {"electron_mass_mₑ": 0.44, "electron_masses_by_direction_mₑ": {"in the ab plane": 0.29, "along c": "over 50"}, "electron_density_of_states_mass_mₑ": 1.5, "effective_density_of_conduction_states_at_300_K_per_cm3": 4.8e+19, "conduction_bottom_at": "K", "distance_to_the_next_conduction_band_eV": 0.58, "hole_mass_mₑ": 0.8, "hole_masses_by_direction_mₑ": {"in the ab plane": 0.71, "along c": 1.1}, "hole_density_of_states_mass_mₑ": 0.8, "effective_density_of_valence_states_at_300_K_per_cm3": 1.8e+19, "valence_top_at": "Γ", "distance_to_the_next_valence_band_eV": 0.44}, "ground_state": {"method": "r²SCAN+rVV10", "program": "dft", "energy_above_hull_meV_per_atom": 13, "magnetic_order": "none"}, "notes_on_the_results": {"notes": ["Electrons, whose edge lies at K: 0.29 mₑ in the ab plane and over 170 along c, with a harmonic mean of 0.44. Their density-of-states mass, with all bands and valleys, is 1.53 mₑ. At the edge's own wavevector, the next band lies 0.64 eV higher. Among the states within 0.1 eV of the edge, that vertical distance falls to about 0.58 eV.", "The remaining notes are on the crystal's structure and ground state.", "At its size, the gap in r²SCAN+rVV10 is typically 20 to 40% too narrow, by our tests, and can be under half the real one."]}, "run_times": {"this_property": ["r²SCAN+rVV10 single point with band energies, 5 runs (6 atoms, 300 k-points): from 5 s (bands at 5 k-points) to 14 s (bands at 183 k-points) on 4 vCPUs (AMD EPYC), summing to 44 s.", "r²SCAN+rVV10 single point with band energies, 2 runs (6 atoms, 300 k-points, bands at 320 k-points): 6 to 7 s each on 16 vCPUs (AMD EPYC).", "BoltzTraP2, band interpolation and Boltzmann transport (6 atoms, 3 bands, 327 irreducible k-points): 40 s on 4 vCPUs (Intel Xeon).", "Together these used 9.1 vCPU-minutes."]}}